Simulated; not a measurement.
{"material": "amorphous Ba₀.₇Sr₀.₃O₁ on GaN", "family": "amorphous insulators on GaN and silicon carbide", "design": {"channel": "GaN", "host": "Ba", "guest": "Sr", "share": 0.3, "nitrogen": 0}, "what": "one periodic stack of partly crystallised Ba₀.₇Sr₀.₃O₁ and GaN(0001), with two interfaces", "formula": "Ba35Ga120Sr15H18N120O59", "method": "Quenched from the melt with the learned potential PET-MAD, and partly relaxed in r²SCAN with the channel's inner planes held. The barriers use this stack's line-up, HSE06 edges for the channel, and dielectric-dependent PBE0 edges for the vibrating glass. The channel is two mirrored halves, whose backs are capped with hydrogen and face each other across a gap.", "check_against_measurements": {"summary": "Barriers for holes were compared with 18 photoemission values from three groups, mostly of simple oxides on GaN. A change of insulator within one group's values was 0.63 eV off, against 1.03 eV for predicting no change, but among the metal oxides alone it was hardly better than predicting no change. Barriers for electrons failed the same check (1.6 eV off, no better than no change), and oxynitrides, the interface's own dipole and the other properties are unchecked.", "properties": {"barrier for holes": {"bar": "missed, with an error in a change of 0.63 eV, where 0.5 was allowed and predicting no change gives 1.03", "least_change_taken_as_resolved": "0.65 eV"}}, "failed": {"barrier for electrons": "an error in a change of 1.63 eV, against a bar of 0.50 and 1.60 for predicting no change"}}, "known_limit": "Against 12 measured cases on GaN and SiC, ten of this method's conduction edges were within about 0.8 eV, as often high as low. MgO's was about 3 eV too low, and that of an oxide of Al and Ti 1.5 eV too high. So a change in the barrier for electrons between insulators was no better than predicting none.", "caveats": ["By our own rule, a cell is partly crystallised if its cations' strongest Bragg peak is over half a perfect crystal's. Glassy ones have 0.15 to 0.4 of it, and some lie between.", "The hybrid's gaps of these glasses can miss those of real films by about 2 eV either way. Silica's is 9.9 eV against a measured 8.9 (Afanas'ev and Stesmans, 2000), and MgO's barriers on GaN are 2.3 eV for holes and 0.1 for electrons, against a measured 1.2 and 2.8 (Supardan and colleagues, 2019)."], "quench_ps": 13.8, "partly_crystallised": true, "strongest_bragg_peak_of_the_cations": 0.655, "barriers_ev": {"electrons": 0.618, "holes": -0.144}, "r2scan_gap_at_one_k_point_ev": 1.622, "largest_force_left_ev_angstrom": 0.153, "structure_from_learned_potential": {"lattice_angstrom": [[9.567, 5.524, 0.0], [-9.567, 5.524, 0.0], [0.0, 0.0, 53.566]], "sites_fractional": [["Ga", 0.9999, 0.5159, 0.5259], ["Ga", 0.1752, 0.8352, 0.5149], ["Ga", 0.9865, 0.9807, 0.5226], ["Ga", 0.1609, 0.3368, 0.5271], ["Ga", 0.3456, 0.6692, 0.526], ["Ga", 0.3191, 0.1587, 0.526], ["Ga", 0.5045, 0.4955, 0.5267], ["Ga", 0.6679, 0.8331, 0.5156], ["Ga", 0.504, 0.0067, 0.5252], ["Ga", 0.6744, 0.3374, 0.5255], ["Ga", 0.8416, 0.69, 0.5223], ["Ga", 0.8342, 0.1653, 0.5259], ["N", 0.177, 0.6677, 0.512], ["N", 0.339, 0.0052, 0.5112], ["N", 0.1531, 0.1625, 0.5136], ["N", 0.3359, 0.4976, 0.5138], ["N", 0.5022, 0.8381, 0.5115], ["N", 0.4962, 0.3252, 0.5139], ["N", 0.6643, 0.6641, 0.5109], ["N", 0.8339, 0.0016, 0.5103], ["N", 0.6711, 0.1686, 0.5123], ["N", 0.8336, 0.514, 0.5124], ["N", 0.0112, 0.8357, 0.5081], ["N", 0.9965, 0.3417, 0.514], ["Ga", 0.1674, 0.6631, 0.4748], ["Ga", 0.3371, 0.0042, 0.4745], ["Ga", 0.1655, 0.1672, 0.4764], ["Ga", 0.3337, 0.4988, 0.4767], ["Ga", 0.4975, 0.8339, 0.4747], ["Ga", 0.4999, 0.3321, 0.4767], ["Ga", 0.6653, 0.6632, 0.4742], ["Ga", 0.8354, 0.0032, 0.474], ["Ga", 0.668, 0.1674, 0.476], ["Ga", 0.8332, 0.5009, 0.4759], ["Ga", 0.9996, 0.8335, 0.4727], ["Ga", 0.9997, 0.3343, 0.4768], ["N", 0.0, 0.5, 0.4634], ["N", 0.1667, 0.8333, 0.4634], ["N", 0.0, 0.0, 0.4634], ["N", 0.1667, 0.3333, 0.4634], ["N", 0.3333, 0.6667, 0.4634], ["N", 0.3333, 0.1667, 0.4634], ["N", 0.5, 0.5, 0.4634], ["N", 0.6667, 0.8333, 0.4634], ["N", 0.5, 0.0, 0.4634], ["N", 0.6667, 0.3333, 0.4634], ["N", 0.8333, 0.6667, 0.4634], ["N", 0.8333, 0.1667, 0.4634], ["Ga", 0.0, 0.5, 0.4268], ["Ga", 0.1667, 0.8333, 0.4268], ["Ga", 0.0, 0.0, 0.4268], ["Ga", 0.1667, 0.3333, 0.4268], ["Ga", 0.3333, 0.6667, 0.4268], ["Ga", 0.3333, 0.1667, 0.4268], ["Ga", 0.5, 0.5, 0.4268], ["Ga", 0.6667, 0.8333, 0.4268], ["Ga", 0.5, 0.0, 0.4268], ["Ga", 0.6667, 0.3333, 0.4268], ["Ga", 0.8333, 0.6667, 0.4268], ["Ga", 0.8333, 0.1667, 0.4268], ["N", 0.1667, 0.6667, 0.4149], ["N", 0.3333, 1.0, 0.4149], ["N", 0.1667, 0.1667, 0.4149], ["N", 0.3333, 0.5, 0.4149], ["N", 0.5, 0.8333, 0.4149], ["N", 0.5, 0.3333, 0.4149], ["N", 0.6667, 0.6667, 0.4149], ["N", 0.8333, 1.0, 0.4149], ["N", 0.6667, 0.1667, 0.4149], ["N", 0.8333, 0.5, 0.4149], ["N", 0.0, 0.8333, 0.4149], ["N", 1.0, 0.3333, 0.4149], ["Ga", 0.1667, 0.6667, 0.3783], ["Ga", 0.3333, 1.0, 0.3783], ["Ga", 0.1667, 0.1667, 0.3783], ["Ga", 0.3333, 0.5, 0.3783], ["Ga", 0.5, 0.8333, 0.3783], ["Ga", 0.5, 0.3333, 0.3783], ["Ga", 0.6667, 0.6667, 0.3783], ["Ga", 0.8333, 1.0, 0.3783], ["Ga", 0.6667, 0.1667, 0.3783], ["Ga", 0.8333, 0.5, 0.3783], ["Ga", 0.0, 0.8333, 0.3783], ["Ga", 1.0, 0.3333, 0.3783], ["N", 0.0, 0.5, 0.3664], ["N", 0.1667, 0.8333, 0.3664], ["N", 0.0, 0.0, 0.3664], ["N", 0.1667, 0.3333, 0.3664], ["N", 0.3333, 0.6667, 0.3664], ["N", 0.3333, 0.1667, 0.3664], ["N", 0.5, 0.5, 0.3664], ["N", 0.6667, 0.8333, 0.3664], ["N", 0.5, 0.0, 0.3664], ["N", 0.6667, 0.3333, 0.3664], ["N", 0.8333, 0.6667, 0.3664], ["N", 0.8333, 0.1667, 0.3664], ["Ga", 0.0, 0.5, 0.3299], ["Ga", 0.1667, 0.8333, 0.3299], ["Ga", 0.0, 0.0, 0.3299], ["Ga", 0.1667, 0.3333, 0.3299], ["Ga", 0.3333, 0.6667, 0.3299], ["Ga", 0.3333, 0.1667, 0.3299], ["Ga", 0.5, 0.5, 0.3299], ["Ga", 0.6667, 0.8333, 0.3299], ["Ga", 0.5, 0.0, 0.3299], ["Ga", 0.6667, 0.3333, 0.3299], ["Ga", 0.8333, 0.6667, 0.3299], ["Ga", 0.8333, 0.1667, 0.3299], ["N", 0.1667, 0.6667, 0.3179], ["N", 0.3333, 1.0, 0.3179], ["N", 0.1667, 0.1667, 0.3179], ["N", 0.3333, 0.5, 0.3179], ["N", 0.5, 0.8333, 0.3179], ["N", 0.5, 0.3333, 0.3179], ["N", 0.6667, 0.6667, 0.3179], ["N", 0.8333, 1.0, 0.3179], ["N", 0.6667, 0.1667, 0.3179], ["N", 0.8333, 0.5, 0.3179], ["N", 0.0, 0.8333, 0.3179], ["N", 1.0, 0.3333, 0.3179], ["H", 0.3333, 1.0, 0.2989], ["H", 0.1667, 0.1667, 0.2989], ["H", 0.3333, 0.5, 0.2989], ["H", 0.5, 0.8333, 0.2989], ["H", 0.6667, 0.6667, 0.2989], ["H", 0.6667, 0.1667, 0.2989], ["H", 0.8333, 0.5, 0.2989], ["H", 0.0, 0.8333, 0.2989], ["H", 1.0, 0.3333, 0.2989], ["Ga", 0.0202, 0.5061, 0.0037], ["Ga", 0.1545, 0.829, 0.9983], ["Ga", 0.9982, 0.0074, 0.0072], ["Ga", 0.1639, 0.3522, 0.001], ["Ga", 0.3195, 0.6526, 0.0028], ["Ga", 0.3298, 0.1685, 0.9971], ["Ga", 0.5008, 0.4979, 0.9984], ["Ga", 0.6658, 0.8304, 0.9975], ["Ga", 0.4931, 0.9909, 0.9969], ["Ga", 0.6683, 0.3289, 0.9968], ["Ga", 0.8368, 0.6663, 0.0064], ["Ga", 0.8408, 0.1726, 0.9982], ["N", 0.1697, 0.6788, 0.0144], ["N", 0.3263, 0.9978, 0.0097], ["N", 0.1654, 0.1774, 0.0109], ["N", 0.3394, 0.4981, 0.0137], ["N", 0.495, 0.8239, 0.0104], ["N", 0.5024, 0.331, 0.0104], ["N", 0.6684, 0.6655, 0.0116], ["N", 0.8274, 0.9999, 0.0119], ["N", 0.665, 0.1606, 0.0097], ["N", 0.8416, 0.4998, 0.0107], ["N", 0.998, 0.8395, 0.0135], ["N", 0.9953, 0.3326, 0.0147], ["Ga", 0.1677, 0.6691, 0.05], ["Ga", 0.3332, 1.0, 0.0469], ["Ga", 0.1699, 0.1707, 0.0487], ["Ga", 0.3347, 0.4997, 0.0494], ["Ga", 0.4997, 0.8331, 0.0476], ["Ga", 0.5006, 0.3329, 0.0472], ["Ga", 0.6643, 0.6666, 0.0487], ["Ga", 0.83, 0.0001, 0.0489], ["Ga", 0.666, 0.1655, 0.047], ["Ga", 0.8331, 0.4969, 0.0489], ["Ga", 0.0018, 0.8341, 0.0503], ["Ga", 0.999, 0.3317, 0.05], ["N", 0.0, 0.5, 0.0604], ["N", 0.1667, 0.8333, 0.0604], ["N", 0.0, 0.0, 0.0604], ["N", 0.1667, 0.3333, 0.0604], ["N", 0.3333, 0.6667, 0.0604], ["N", 0.3333, 0.1667, 0.0604], ["N", 0.5, 0.5, 0.0604], ["N", 0.6667, 0.8333, 0.0604], ["N", 0.5, 0.0, 0.0604], ["N", 0.6667, 0.3333, 0.0604], ["N", 0.8333, 0.6667, 0.0604], ["N", 0.8333, 0.1667, 0.0604], ["Ga", 0.0, 0.5, 0.097], ["Ga", 0.1667, 0.8333, 0.097], ["Ga", 0.0, 0.0, 0.097], ["Ga", 0.1667, 0.3333, 0.097], ["Ga", 0.3333, 0.6667, 0.097], ["Ga", 0.3333, 0.1667, 0.097], ["Ga", 0.5, 0.5, 0.097], ["Ga", 0.6667, 0.8333, 0.097], ["Ga", 0.5, 0.0, 0.097], ["Ga", 0.6667, 0.3333, 0.097], ["Ga", 0.8333, 0.6667, 0.097], ["Ga", 0.8333, 0.1667, 0.097], ["N", 0.1667, 0.6667, 0.1089], ["N", 0.3333, 1.0, 0.1089], ["N", 0.1667, 0.1667, 0.1089], ["N", 0.3333, 0.5, 0.1089], ["N", 0.5, 0.8333, 0.1089], ["N", 0.5, 0.3333, 0.1089], ["N", 0.6667, 0.6667, 0.1089], ["N", 0.8333, 1.0, 0.1089], ["N", 0.6667, 0.1667, 0.1089], ["N", 0.8333, 0.5, 0.1089], ["N", 0.0, 0.8333, 0.1089], ["N", 1.0, 0.3333, 0.1089], ["Ga", 0.1667, 0.6667, 0.1455], ["Ga", 0.3333, 1.0, 0.1455], ["Ga", 0.1667, 0.1667, 0.1455], ["Ga", 0.3333, 0.5, 0.1455], ["Ga", 0.5, 0.8333, 0.1455], ["Ga", 0.5, 0.3333, 0.1455], ["Ga", 0.6667, 0.6667, 0.1455], ["Ga", 0.8333, 1.0, 0.1455], ["Ga", 0.6667, 0.1667, 0.1455], ["Ga", 0.8333, 0.5, 0.1455], ["Ga", 0.0, 0.8333, 0.1455], ["Ga", 1.0, 0.3333, 0.1455], ["N", 0.0, 0.5, 0.1574], ["N", 0.1667, 0.8333, 0.1574], ["N", 0.0, 0.0, 0.1574], ["N", 0.1667, 0.3333, 0.1574], ["N", 0.3333, 0.6667, 0.1574], ["N", 0.3333, 0.1667, 0.1574], ["N", 0.5, 0.5, 0.1574], ["N", 0.6667, 0.8333, 0.1574], ["N", 0.5, 0.0, 0.1574], ["N", 0.6667, 0.3333, 0.1574], ["N", 0.8333, 0.6667, 0.1574], ["N", 0.8333, 0.1667, 0.1574], ["Ga", 0.0, 0.5, 0.1939], ["Ga", 0.1667, 0.8333, 0.1939], ["Ga", 0.0, 0.0, 0.1939], ["Ga", 0.1667, 0.3333, 0.1939], ["Ga", 0.3333, 0.6667, 0.1939], ["Ga", 0.3333, 0.1667, 0.1939], ["Ga", 0.5, 0.5, 0.1939], ["Ga", 0.6667, 0.8333, 0.1939], ["Ga", 0.5, 0.0, 0.1939], ["Ga", 0.6667, 0.3333, 0.1939], ["Ga", 0.8333, 0.6667, 0.1939], ["Ga", 0.8333, 0.1667, 0.1939], ["N", 0.1667, 0.6667, 0.2059], ["N", 0.3333, 1.0, 0.2059], ["N", 0.1667, 0.1667, 0.2059], ["N", 0.3333, 0.5, 0.2059], ["N", 0.5, 0.8333, 0.2059], ["N", 0.5, 0.3333, 0.2059], ["N", 0.6667, 0.6667, 0.2059], ["N", 0.8333, 1.0, 0.2059], ["N", 0.6667, 0.1667, 0.2059], ["N", 0.8333, 0.5, 0.2059], ["N", 0.0, 0.8333, 0.2059], ["N", 1.0, 0.3333, 0.2059], ["H", 0.3333, 1.0, 0.2249], ["H", 0.1667, 0.1667, 0.2249], ["H", 0.3333, 0.5, 0.2249], ["H", 0.5, 0.8333, 0.2249], ["H", 0.6667, 0.6667, 0.2249], ["H", 0.6667, 0.1667, 0.2249], ["H", 0.8333, 0.5, 0.2249], ["H", 0.0, 0.8333, 0.2249], ["H", 1.0, 0.3333, 0.2249], ["O", 0.4905, 0.5136, 0.9652], ["Sr", 0.066, 0.109, 0.5771], ["O", 0.2798, 0.5044, 0.7379], ["O", 0.6116, 0.9172, 0.7431], ["O", 0.8447, 0.2745, 0.7292], ["O", 0.4998, 0.2243, 0.742], ["Sr", 0.7675, 0.4307, 0.8784], ["Ba", 0.1576, 0.5427, 0.8821], ["Ba", 0.4979, 0.2124, 0.827], ["Sr", 0.9248, 0.0758, 0.6449], ["Ba", 0.048, 0.0788, 0.8206], ["Ba", 0.8936, 0.7737, 0.6979], ["Ba", 0.9652, 0.6206, 0.7628], ["O", 0.2268, 0.0252, 0.8445], ["O", 0.9801, 0.573, 0.6977], ["O", 0.464, 0.0141, 0.7946], ["O", 0.5832, 0.2086, 0.6798], ["O", 0.8432, 0.1241, 0.5592], ["O", 0.1496, 0.3406, 0.5613], ["O", 0.5439, 0.5078, 0.56], ["O", 0.2046, 0.8132, 0.746], ["Ba", 0.7728, 0.8408, 0.7648], ["O", 0.4903, 0.5759, 0.624], ["Ba", 0.671, 0.1607, 0.6389], ["O", 0.1711, 0.5091, 0.9786], ["Sr", 0.877, 0.1383, 0.8765], ["O", 0.7873, 0.9101, 0.6774], ["Ba", 0.2745, 0.947, 0.9391], ["Ba", 0.468, 0.5847, 0.7028], ["Sr", 0.7615, 0.6219, 0.8207], ["Ba", 0.0616, 0.3976, 0.7029], ["O", 0.3478, 0.3567, 0.6793], ["Sr", 0.0953, 0.9395, 0.8834], ["O", 0.7227, 0.5735, 0.9093], ["O", 0.1926, 0.7943, 0.8978], ["O", 0.7608, 0.3865, 0.6148], ["O", 0.1621, 0.9244, 0.6811], ["Ba", 0.4221, 0.6655, 0.9407], ["Ba", 0.2866, 0.0372, 0.7699], ["Ba", 0.4196, 0.7797, 0.6372], ["Ba", 0.9376, 0.4493, 0.9448], ["O", 0.8124, 0.9241, 0.8505], ["O", 0.7179, 0.3436, 0.5583], ["O", 0.7442, 0.6215, 0.7381], ["O", 0.91, 0.3533, 0.9029], ["O", 0.9501, 0.2879, 0.659], ["O", 0.2851, 0.1406, 0.9061], ["Sr", 0.1082, 0.3397, 0.7685], ["Ba", 0.3719, 0.7363, 0.7636], ["O", 0.1255, 0.534, 0.793], ["O", 0.1007, 0.2904, 0.8546], ["Ba", 0.6918, 0.0454, 0.703], ["O", 0.6781, 0.1823, 0.8545], ["O", 0.2649, 0.107, 0.5585], ["Sr", 0.2108, 0.7642, 0.702], ["Ba", 0.5151, 0.3575, 0.9351], ["Sr", 0.922, 0.3547, 0.5793], ["Ba", 0.1784, 0.9696, 0.6352], ["Ba", 0.2193, 0.4117, 0.6434], ["O", 0.4109, 0.0026, 0.6189], ["O", 0.0122, 0.5767, 0.5584], ["O", 0.6908, 0.8385, 0.964], ["O", 0.5563, 0.8507, 0.906], ["Ba", 0.7058, 0.0418, 0.9383], ["O", 0.7106, 0.5707, 0.672], ["Sr", 0.732, 0.4078, 0.7086], ["Ba", 0.7897, 0.5897, 0.5814], ["O", 0.697, 0.3443, 0.9633], ["O", 0.194, 0.6086, 0.6154], ["O", 0.9711, 0.7982, 0.7944], ["O", 0.9272, 0.5783, 0.8468], ["Sr", 0.6724, 0.1549, 0.7642], ["Ba", 0.899, 0.3588, 0.8199], ["O", 0.4766, 0.9569, 0.9634], ["O", 0.4926, 0.0, 0.559], ["O", 0.1389, 0.1748, 0.6195], ["Ba", 0.1557, 0.769, 0.8257], ["O", 0.9387, 0.9951, 0.9129], ["Ba", 0.6388, 0.7144, 0.8791], ["O", 0.3852, 0.6987, 0.5594], ["Ba", 0.3557, 0.1554, 0.7005], ["O", 0.5314, 0.4623, 0.8495], ["O", 0.9169, 0.2102, 0.9667], ["O", 0.2963, 0.1631, 0.964], ["Ba", 0.6327, 0.9342, 0.8202], ["O", 0.8831, 0.8364, 0.5486], ["Ba", 0.2325, 0.7823, 0.5792], ["Ba", 0.1342, 0.2164, 0.9346], ["Sr", 0.3602, 0.5083, 0.5832], ["Sr", 0.6418, 0.9216, 0.5762], ["Ba", 0.9577, 0.5594, 0.6447], ["O", 0.7094, 0.4074, 0.796], ["O", 0.5884, 0.6911, 0.7959], ["O", 0.8589, 0.1379, 0.7921], ["O", 0.9334, 0.7612, 0.6223], ["Ba", 0.5301, 0.4324, 0.7664], ["Ba", 0.4334, 0.9325, 0.8767], ["Ba", 0.848, 0.7719, 0.9397], ["Sr", 0.7226, 0.7489, 0.6396], ["Ba", 0.5358, 0.3878, 0.6469], ["O", 0.7153, 0.9578, 0.619], ["Ba", 0.3564, 0.5196, 0.8211], ["Ba", 0.4925, 0.1972, 0.5823], ["O", 0.2611, 0.2751, 0.7898], ["Sr", 0.3133, 0.3106, 0.8749], ["O", 0.3741, 0.732, 0.8464], ["O", 0.3021, 0.4591, 0.9084], ["O", 0.3297, 0.6677, 0.6787], ["O", 0.0693, 0.7668, 0.9676]]}, "structure_after_r2scan": {"lattice_angstrom": [[9.567, 5.524, 0.0], [-9.567, 5.524, 0.0], [0.0, 0.0, 53.566]], "sites_fractional": [["Ga", 0.9988, 0.513, 0.526], ["Ga", 0.1743, 0.8347, 0.516], ["Ga", 0.9859, 0.9804, 0.5225], ["Ga", 0.1599, 0.3342, 0.5269], ["Ga", 0.3458, 0.6677, 0.5259], ["Ga", 0.3183, 0.1571, 0.5259], ["Ga", 0.5028, 0.494, 0.5269], ["Ga", 0.6692, 0.832, 0.5166], ["Ga", 0.5036, 0.0045, 0.525], ["Ga", 0.6727, 0.3351, 0.5257], ["Ga", 0.8399, 0.6876, 0.5228], ["Ga", 0.8328, 0.1637, 0.5262], ["N", 0.1762, 0.6672, 0.5123], ["N", 0.3382, 0.0036, 0.5111], ["N", 0.1529, 0.1611, 0.5132], ["N", 0.3347, 0.4959, 0.5135], ["N", 0.5031, 0.8366, 0.5114], ["N", 0.4953, 0.324, 0.5138], ["N", 0.6636, 0.6624, 0.5109], ["N", 0.8336, 0.0011, 0.5102], ["N", 0.6705, 0.1674, 0.5122], ["N", 0.8327, 0.5122, 0.5126], ["N", 0.0097, 0.8338, 0.5085], ["N", 0.9955, 0.3397, 0.5138], ["Ga", 0.1675, 0.6635, 0.4752], ["Ga", 0.3367, 0.0036, 0.4747], ["Ga", 0.1653, 0.1671, 0.4764], ["Ga", 0.3335, 0.4985, 0.4768], ["Ga", 0.4983, 0.834, 0.475], ["Ga", 0.4997, 0.3319, 0.477], ["Ga", 0.6652, 0.6633, 0.4745], ["Ga", 0.8349, 0.0029, 0.4742], ["Ga", 0.6679, 0.1672, 0.4762], ["Ga", 0.8329, 0.5008, 0.4762], ["Ga", 0.9998, 0.8333, 0.473], ["Ga", 0.9993, 0.334, 0.4769], ["N", 0.0, 0.5, 0.4634], ["N", 0.1667, 0.8333, 0.4634], ["N", 0.0, 0.0, 0.4634], ["N", 0.1667, 0.3333, 0.4634], ["N", 0.3333, 0.6667, 0.4634], ["N", 0.3333, 0.1667, 0.4634], ["N", 0.5, 0.5, 0.4634], ["N", 0.6667, 0.8333, 0.4634], ["N", 0.5, 0.0, 0.4634], ["N", 0.6667, 0.3333, 0.4634], ["N", 0.8333, 0.6667, 0.4634], ["N", 0.8333, 0.1667, 0.4634], ["Ga", 0.0, 0.5, 0.4268], ["Ga", 0.1667, 0.8333, 0.4268], ["Ga", 0.0, 0.0, 0.4268], ["Ga", 0.1667, 0.3333, 0.4268], ["Ga", 0.3333, 0.6667, 0.4268], ["Ga", 0.3333, 0.1667, 0.4268], ["Ga", 0.5, 0.5, 0.4268], ["Ga", 0.6667, 0.8333, 0.4268], ["Ga", 0.5, 0.0, 0.4268], ["Ga", 0.6667, 0.3333, 0.4268], ["Ga", 0.8333, 0.6667, 0.4268], ["Ga", 0.8333, 0.1667, 0.4268], ["N", 0.1667, 0.6667, 0.4149], ["N", 0.3333, 1.0, 0.4149], ["N", 0.1667, 0.1667, 0.4149], ["N", 0.3333, 0.5, 0.4149], ["N", 0.5, 0.8333, 0.4149], ["N", 0.5, 0.3333, 0.4149], ["N", 0.6667, 0.6667, 0.4149], ["N", 0.8333, 1.0, 0.4149], ["N", 0.6667, 0.1667, 0.4149], ["N", 0.8333, 0.5, 0.4149], ["N", 0.0, 0.8333, 0.4149], ["N", 1.0, 0.3333, 0.4149], ["Ga", 0.1667, 0.6667, 0.3783], ["Ga", 0.3333, 1.0, 0.3783], ["Ga", 0.1667, 0.1667, 0.3783], ["Ga", 0.3333, 0.5, 0.3783], ["Ga", 0.5, 0.8333, 0.3783], ["Ga", 0.5, 0.3333, 0.3783], ["Ga", 0.6667, 0.6667, 0.3783], ["Ga", 0.8333, 1.0, 0.3783], ["Ga", 0.6667, 0.1667, 0.3783], ["Ga", 0.8333, 0.5, 0.3783], ["Ga", 0.0, 0.8333, 0.3783], ["Ga", 1.0, 0.3333, 0.3783], ["N", 0.0, 0.5, 0.3664], ["N", 0.1667, 0.8333, 0.3664], ["N", 0.0, 0.0, 0.3664], ["N", 0.1667, 0.3333, 0.3664], ["N", 0.3333, 0.6667, 0.3664], ["N", 0.3333, 0.1667, 0.3664], ["N", 0.5, 0.5, 0.3664], ["N", 0.6667, 0.8333, 0.3664], ["N", 0.5, 0.0, 0.3664], ["N", 0.6667, 0.3333, 0.3664], ["N", 0.8333, 0.6667, 0.3664], ["N", 0.8333, 0.1667, 0.3664], ["Ga", 0.0, 0.5, 0.3299], ["Ga", 0.1667, 0.8333, 0.3299], ["Ga", 0.0, 0.0, 0.3299], ["Ga", 0.1667, 0.3333, 0.3299], ["Ga", 0.3333, 0.6667, 0.3299], ["Ga", 0.3333, 0.1667, 0.3299], ["Ga", 0.5, 0.5, 0.3299], ["Ga", 0.6667, 0.8333, 0.3299], ["Ga", 0.5, 0.0, 0.3299], ["Ga", 0.6667, 0.3333, 0.3299], ["Ga", 0.8333, 0.6667, 0.3299], ["Ga", 0.8333, 0.1667, 0.3299], ["N", 0.1667, 0.6667, 0.3179], ["N", 0.3333, 1.0, 0.3179], ["N", 0.1667, 0.1667, 0.3179], ["N", 0.3333, 0.5, 0.3179], ["N", 0.5, 0.8333, 0.3179], ["N", 0.5, 0.3333, 0.3179], ["N", 0.6667, 0.6667, 0.3179], ["N", 0.8333, 1.0, 0.3179], ["N", 0.6667, 0.1667, 0.3179], ["N", 0.8333, 0.5, 0.3179], ["N", 0.0, 0.8333, 0.3179], ["N", 1.0, 0.3333, 0.3179], ["H", 0.3333, 1.0, 0.2989], ["H", 0.1667, 0.1667, 0.2989], ["H", 0.3333, 0.5, 0.2989], ["H", 0.5, 0.8333, 0.2989], ["H", 0.6667, 0.6667, 0.2989], ["H", 0.6667, 0.1667, 0.2989], ["H", 0.8333, 0.5, 0.2989], ["H", 0.0, 0.8333, 0.2989], ["H", 1.0, 0.3333, 0.2989], ["Ga", 0.0175, 0.5051, 0.0026], ["Ga", 0.1477, 0.8268, 0.0008], ["Ga", 0.9989, 0.0101, 0.007], ["Ga", 0.1665, 0.3541, 0.0009], ["Ga", 0.3201, 0.6542, 0.0022], ["Ga", 0.3272, 0.1679, 0.9973], ["Ga", 0.5062, 0.5014, 0.9977], ["Ga", 0.6663, 0.8293, 0.9975], ["Ga", 0.4903, 0.9898, 0.9966], ["Ga", 0.6679, 0.3292, 0.9969], ["Ga", 0.8559, 0.6737, 0.0006], ["Ga", 0.8394, 0.1715, 0.9981], ["N", 0.1685, 0.6765, 0.0143], ["N", 0.3241, 0.9965, 0.0099], ["N", 0.166, 0.18, 0.0114], ["N", 0.3423, 0.5012, 0.0133], ["N", 0.4951, 0.8246, 0.0105], ["N", 0.5009, 0.3306, 0.0102], ["N", 0.6792, 0.6669, 0.0102], ["N", 0.8274, 0.0005, 0.012], ["N", 0.6633, 0.1594, 0.0098], ["N", 0.841, 0.4989, 0.0107], ["N", 0.9998, 0.8461, 0.0152], ["N", 0.9966, 0.3328, 0.0142], ["Ga", 0.1673, 0.6683, 0.0499], ["Ga", 0.3328, 0.9998, 0.047], ["Ga", 0.1695, 0.1706, 0.0487], ["Ga", 0.3353, 0.5, 0.049], ["Ga", 0.4997, 0.8329, 0.0474], ["Ga", 0.5006, 0.3332, 0.047], ["Ga", 0.6679, 0.6666, 0.0472], ["Ga", 0.83, 0.0, 0.0487], ["Ga", 0.6658, 0.1655, 0.0468], ["Ga", 0.8331, 0.4986, 0.0479], ["Ga", 0.9998, 0.8335, 0.0506], ["Ga", 0.9989, 0.3322, 0.0496], ["N", 0.0, 0.5, 0.0604], ["N", 0.1667, 0.8333, 0.0604], ["N", 0.0, 0.0, 0.0604], ["N", 0.1667, 0.3333, 0.0604], ["N", 0.3333, 0.6667, 0.0604], ["N", 0.3333, 0.1667, 0.0604], ["N", 0.5, 0.5, 0.0604], ["N", 0.6667, 0.8333, 0.0604], ["N", 0.5, 0.0, 0.0604], ["N", 0.6667, 0.3333, 0.0604], ["N", 0.8333, 0.6667, 0.0604], ["N", 0.8333, 0.1667, 0.0604], ["Ga", 0.0, 0.5, 0.097], ["Ga", 0.1667, 0.8333, 0.097], ["Ga", 0.0, 0.0, 0.097], ["Ga", 0.1667, 0.3333, 0.097], ["Ga", 0.3333, 0.6667, 0.097], ["Ga", 0.3333, 0.1667, 0.097], ["Ga", 0.5, 0.5, 0.097], ["Ga", 0.6667, 0.8333, 0.097], ["Ga", 0.5, 0.0, 0.097], ["Ga", 0.6667, 0.3333, 0.097], ["Ga", 0.8333, 0.6667, 0.097], ["Ga", 0.8333, 0.1667, 0.097], ["N", 0.1667, 0.6667, 0.1089], ["N", 0.3333, 1.0, 0.1089], ["N", 0.1667, 0.1667, 0.1089], ["N", 0.3333, 0.5, 0.1089], ["N", 0.5, 0.8333, 0.1089], ["N", 0.5, 0.3333, 0.1089], ["N", 0.6667, 0.6667, 0.1089], ["N", 0.8333, 1.0, 0.1089], ["N", 0.6667, 0.1667, 0.1089], ["N", 0.8333, 0.5, 0.1089], ["N", 0.0, 0.8333, 0.1089], ["N", 1.0, 0.3333, 0.1089], ["Ga", 0.1667, 0.6667, 0.1455], ["Ga", 0.3333, 1.0, 0.1455], ["Ga", 0.1667, 0.1667, 0.1455], ["Ga", 0.3333, 0.5, 0.1455], ["Ga", 0.5, 0.8333, 0.1455], ["Ga", 0.5, 0.3333, 0.1455], ["Ga", 0.6667, 0.6667, 0.1455], ["Ga", 0.8333, 1.0, 0.1455], ["Ga", 0.6667, 0.1667, 0.1455], ["Ga", 0.8333, 0.5, 0.1455], ["Ga", 0.0, 0.8333, 0.1455], ["Ga", 1.0, 0.3333, 0.1455], ["N", 0.0, 0.5, 0.1574], ["N", 0.1667, 0.8333, 0.1574], ["N", 0.0, 0.0, 0.1574], ["N", 0.1667, 0.3333, 0.1574], ["N", 0.3333, 0.6667, 0.1574], ["N", 0.3333, 0.1667, 0.1574], ["N", 0.5, 0.5, 0.1574], ["N", 0.6667, 0.8333, 0.1574], ["N", 0.5, 0.0, 0.1574], ["N", 0.6667, 0.3333, 0.1574], ["N", 0.8333, 0.6667, 0.1574], ["N", 0.8333, 0.1667, 0.1574], ["Ga", 0.0, 0.5, 0.1939], ["Ga", 0.1667, 0.8333, 0.1939], ["Ga", 0.0, 0.0, 0.1939], ["Ga", 0.1667, 0.3333, 0.1939], ["Ga", 0.3333, 0.6667, 0.1939], ["Ga", 0.3333, 0.1667, 0.1939], ["Ga", 0.5, 0.5, 0.1939], ["Ga", 0.6667, 0.8333, 0.1939], ["Ga", 0.5, 0.0, 0.1939], ["Ga", 0.6667, 0.3333, 0.1939], ["Ga", 0.8333, 0.6667, 0.1939], ["Ga", 0.8333, 0.1667, 0.1939], ["N", 0.1667, 0.6667, 0.2059], ["N", 0.3333, 1.0, 0.2059], ["N", 0.1667, 0.1667, 0.2059], ["N", 0.3333, 0.5, 0.2059], ["N", 0.5, 0.8333, 0.2059], ["N", 0.5, 0.3333, 0.2059], ["N", 0.6667, 0.6667, 0.2059], ["N", 0.8333, 1.0, 0.2059], ["N", 0.6667, 0.1667, 0.2059], ["N", 0.8333, 0.5, 0.2059], ["N", 0.0, 0.8333, 0.2059], ["N", 1.0, 0.3333, 0.2059], ["H", 0.3333, 1.0, 0.2249], ["H", 0.1667, 0.1667, 0.2249], ["H", 0.3333, 0.5, 0.2249], ["H", 0.5, 0.8333, 0.2249], ["H", 0.6667, 0.6667, 0.2249], ["H", 0.6667, 0.1667, 0.2249], ["H", 0.8333, 0.5, 0.2249], ["H", 0.0, 0.8333, 0.2249], ["H", 1.0, 0.3333, 0.2249], ["O", 0.4928, 0.5125, 0.9644], ["Sr", 0.059, 0.1002, 0.577], ["O", 0.2431, 0.4734, 0.7372], ["O", 0.5885, 0.8818, 0.7438], ["O", 0.8113, 0.2315, 0.728], ["O", 0.482, 0.1939, 0.7419], ["Sr", 0.7455, 0.3948, 0.8781], ["Ba", 0.1351, 0.5075, 0.8811], ["Ba", 0.478, 0.1769, 0.8276], ["Sr", 0.9062, 0.0528, 0.6451], ["Ba", 0.0299, 0.0417, 0.8211], ["Ba", 0.871, 0.7401, 0.6989], ["Ba", 0.9444, 0.589, 0.7625], ["O", 0.2137, 0.9932, 0.8457], ["O", 0.9547, 0.5383, 0.6997], ["O", 0.442, 0.9777, 0.7949], ["O", 0.5584, 0.1745, 0.6797], ["O", 0.8391, 0.1209, 0.5593], ["O", 0.1458, 0.3331, 0.5609], ["O", 0.5394, 0.505, 0.56], ["O", 0.1841, 0.7844, 0.7463], ["Ba", 0.7524, 0.8082, 0.7656], ["O", 0.4759, 0.5495, 0.6252], ["Ba", 0.6522, 0.1372, 0.6387], ["O", 0.1702, 0.5106, 0.9778], ["Sr", 0.8578, 0.0976, 0.8772], ["O", 0.7697, 0.8829, 0.6772], ["Ba", 0.2468, 0.9283, 0.9407], ["Ba", 0.4355, 0.5474, 0.704], ["Sr", 0.749, 0.5915, 0.8213], ["Ba", 0.0306, 0.3586, 0.7031], ["O", 0.3253, 0.3233, 0.6799], ["Sr", 0.0866, 0.9089, 0.8845], ["O", 0.7045, 0.5445, 0.9082], ["O", 0.1833, 0.7642, 0.9022], ["O", 0.7379, 0.3634, 0.6147], ["O", 0.1377, 0.8856, 0.6813], ["Ba", 0.404, 0.6468, 0.9392], ["Ba", 0.2692, 0.009, 0.7699], ["Ba", 0.4082, 0.7564, 0.6373], ["Ba", 0.924, 0.4348, 0.9435], ["O", 0.7946, 0.8894, 0.8501], ["O", 0.7124, 0.3363, 0.5584], ["O", 0.7246, 0.5897, 0.7391], ["O", 0.8839, 0.3146, 0.9037], ["O", 0.9281, 0.2683, 0.6568], ["O", 0.2805, 0.1116, 0.907], ["Sr", 0.0904, 0.3075, 0.7694], ["Ba", 0.3488, 0.7044, 0.7645], ["O", 0.1165, 0.5043, 0.7946], ["O", 0.0831, 0.2571, 0.8559], ["Ba", 0.6595, 0.004, 0.7031], ["O", 0.6586, 0.1436, 0.8538], ["O", 0.2602, 0.1006, 0.5579], ["Sr", 0.1876, 0.7263, 0.7028], ["Ba", 0.4992, 0.3397, 0.935], ["Sr", 0.9199, 0.3505, 0.5804], ["Ba", 0.1587, 0.9428, 0.6355], ["Ba", 0.2, 0.3911, 0.6437], ["O", 0.3898, 0.9732, 0.6174], ["O", 0.0069, 0.5698, 0.5584], ["O", 0.6812, 0.8396, 0.9641], ["O", 0.5587, 0.8304, 0.9065], ["Ba", 0.6887, 0.0344, 0.9383], ["O", 0.7029, 0.5417, 0.6704], ["Sr", 0.7039, 0.3683, 0.7097], ["Ba", 0.7805, 0.577, 0.5822], ["O", 0.689, 0.3379, 0.9633], ["O", 0.1987, 0.5836, 0.6119], ["O", 0.9531, 0.7679, 0.795], ["O", 0.9156, 0.5436, 0.8476], ["Sr", 0.6522, 0.1172, 0.7641], ["Ba", 0.882, 0.325, 0.8203], ["O", 0.4597, 0.952, 0.9634], ["O", 0.4904, 0.9941, 0.5586], ["O", 0.1187, 0.148, 0.6197], ["Ba", 0.1432, 0.7366, 0.8249], ["O", 0.9377, 0.9745, 0.912], ["Ba", 0.6153, 0.6763, 0.8774], ["O", 0.3884, 0.6951, 0.5591], ["Ba", 0.3314, 0.1188, 0.7009], ["O", 0.5164, 0.4273, 0.8503], ["O", 0.9067, 0.2024, 0.9661], ["O", 0.2792, 0.1512, 0.9647], ["Ba", 0.6176, 0.9071, 0.8203], ["O", 0.876, 0.8365, 0.5484], ["Ba", 0.2317, 0.7732, 0.58], ["Ba", 0.1136, 0.1975, 0.9342], ["Sr", 0.3506, 0.5014, 0.5841], ["Sr", 0.6365, 0.9108, 0.576], ["Ba", 0.9238, 0.5281, 0.6474], ["O", 0.6985, 0.3802, 0.7965], ["O", 0.5682, 0.6563, 0.7964], ["O", 0.841, 0.1038, 0.7922], ["O", 0.9184, 0.7349, 0.622], ["Ba", 0.5187, 0.4019, 0.7678], ["Ba", 0.4193, 0.8999, 0.8781], ["Ba", 0.8117, 0.7496, 0.9381], ["Sr", 0.7084, 0.7218, 0.6402], ["Ba", 0.5106, 0.3579, 0.6472], ["O", 0.6959, 0.9318, 0.6192], ["Ba", 0.3372, 0.486, 0.8212], ["Ba", 0.4862, 0.1849, 0.5827], ["O", 0.2449, 0.2453, 0.7903], ["Sr", 0.2974, 0.2781, 0.8754], ["O", 0.35, 0.6943, 0.8489], ["O", 0.2882, 0.4318, 0.9088], ["O", 0.3028, 0.629, 0.6777], ["O", 0.0058, 0.7308, 0.9739]]}, "definitions": "The barrier for holes is the channel's valence edge less the insulator's, and that for electrons is the insulator's conduction edge less the channel's. By our own rule, the glass's valence edge passes over one filled level for every 20 anions, which in oxides usually puts it 0.2 to 0.7 eV under the highest, and with nitrogen can put it further. Its conduction edge passes over up to as many empty levels that are spread over fewer than ten atoms.", "run_times": ["r²SCAN and HSE06 on the channel's crystal (4 atoms): 11 s on 16 vCPUs (Intel Xeon).", "melt, quench and vibrations of the glass with PET-MAD, 6 runs (92 atoms): 1,122 to 1,205 s each on 4 vCPUs (AMD EPYC, Intel Xeon).", "r²SCAN relaxation of the glass in the DFT code, 6 runs (92 atoms): 292 to 1,151 s each on 16 vCPUs (AMD EPYC, Intel Xeon).", "levels of the glass in the DFT code, once with HSE06 and twice with dielectric-dependent PBE0, 6 runs (92 atoms): 361 to 1,125 s each on 16 vCPUs (AMD EPYC, Intel Xeon).", "melt and quench of the insulator on the channel with PET-MAD, 10 runs (277 atoms): 1,008 to 3,112 s each on 16 vCPUs (AMD EPYC).", "r²SCAN relaxation of the stack in the DFT code, 10 runs (367 atoms): 576 to 1,759 s each on 16 vCPUs (AMD EPYC, Intel Xeon)."]}